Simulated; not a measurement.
{"formula": "RhIr5", "space_group": "Cmmm", "property": "plasma frequency and Fermi velocity", "method": {"name": "r²SCAN", "program": "The DFT code and BoltzTraP2 26.3.1", "known_error": "In our tests on 28 metals, its plasma frequencies missed the measured ones by 13% in the median and were mostly too high, most of all in the magnets Fe and FeSn, at 1.7 and 2.6 times the measured."}, "notes": ["BoltzTraP2 interpolated the bands from 7298 irreducible k-points. The sums over the Fermi surface are at 300 K, without spin–orbit coupling. The plasma frequency is Drude's, unscreened. All electrons are taken to have one mean free path λ, which isn't calculated. Correlations that make electrons heavier are left out."], "values": {"plasma_frequency_eV": 9.0, "rms_fermi_velocity_1e5_m_per_s": 6.93, "resistivity_times_mean_free_path_1e-16_ohm_m2": 4.51, "lowest_plasma_frequency_eV": 8.5, "highest_plasma_frequency_eV": 9.47, "resistivity_times_mean_free_path_along_best_axis_1e-16_ohm_m2": 4.19, "resistivity_times_mean_free_path_along_worst_axis_1e-16_ohm_m2": 4.94}, "structure": {"cell": {"a": 3.836, "b": 11.511, "c": 3.836}, "sites": [["Rh", "2a", 0, 0, 0], ["Ir", "2c", 0.5, 0, 0.5], ["Ir", "4i", 0, 0.3317, 0], ["Ir", "4j", 0, 0.1666, 0.5]], "relaxed_in": "r²SCAN", "starting_structure": "a calculated one from the Alexandria database"}, "ground_state": {"method": "r²SCAN", "program": "dft", "energy_above_hull_meV_per_atom": 1, "magnetic_order": "none"}, "notes_on_the_results": {"notes": ["The plasma frequency is 9.47 eV along c, 9.01 along a and 8.50 along b, with a root mean square of 9.00. On their own k-mesh, these sums have 0.91 states per eV and atom at the Fermi level.", "The resistivity times λ is 4.19 × 10⁻¹⁶ Ω m² along c, 4.45 along a and 4.94 along b, with a harmonic mean of 4.51."]}, "run_times": {"this_property": ["r²SCAN single point with band energies, 5 runs (6 atoms, 540 k-points): from 15 s to 33 s (both of those: bands at 320 k-points) on 4 vCPUs (Intel Xeon), summing to 2.0 min.", "r²SCAN single point with band energies, 10 runs (6 atoms, 540 k-points): from 6 s (bands at 375 k-points) to 13 s (bands at 1,216 k-points) on 16 vCPUs (AMD EPYC), summing to 1.8 min.", "BoltzTraP2, band interpolation and Boltzmann transport, 4 runs (6 atoms, 10 bands): from 18 s (156 irreducible k-points) to 55 s (2,621 irreducible k-points) on 4 vCPUs (Intel Xeon), summing to 1.9 min.", "BoltzTraP2, band interpolation and Boltzmann transport (6 atoms, 10 bands, 7,298 irreducible k-points): 4.4 min on 32 vCPUs (AMD EPYC).", "Together these used 3.1 vCPU-hours."]}}